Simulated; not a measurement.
{"formula": "IrZnIn", "space_group": "Pmmm", "property": "Bader charges", "method": {"name": "r²SCAN, with Bader's analysis of the density", "program": "our DFT code", "known_error": "In our tests on over 100 crystals, our DFT code's and VASP's mean charges of an element differed by 0.01 e in the median, and by about 0.3 e at most, in perchlorates, where our DFT code's match a calculation with all the electrons."}, "notes": ["A Bader charge is not an oxidation state: in a salt it's usually smaller, and in an alloy it also counts how the atoms share the space.", "Our own script averages the atoms' charges, and gives any maximum of the density on a bond between two like atoms of a non-metal or metalloid to those atoms.", "Electrons between the atoms, as in an electride, count as an atom's unless the density has a maximum there.", "The values leave out spin–orbit coupling."], "values": {"mean_charges_e": {"Ir": -1.06, "Zn": 0.42, "In": 0.64}, "mean_basin_volumes_Å3": {"Ir": 22.1, "Zn": 14.9, "In": 20.0}}, "structure": {"cell": {"a": 2.915, "b": 4.261, "c": 4.585}, "sites": [["Ir", "1a", 0, 0, 0], ["Zn", "1f", 0.5, 0.5, 0], ["In", "1d", 0.5, 0, 0.5]], "relaxed_in": "r²SCAN", "starting_structure": "a calculated one from the Alexandria database"}, "ground_state": {"method": "r²SCAN", "program": "our DFT code", "energy_above_hull_meV_per_atom": 9, "magnetic_order": "none"}, "run_times": {"this_property": ["Our DFT code, r²SCAN single point with Bader charges (3 atoms, 3,520 k-points): 21 s on 4 vCPUs (AMD EPYC)."]}}